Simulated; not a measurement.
{"formula": "Ba3Bi2RuO9", "space_group": "P-3c1", "property": "electric field gradients and quadrupole couplings", "method": {"name": "r²SCAN", "program": "dft", "known_error": "In our tests on 74 crystals, none a known magnet or with a U, 83 quadrupole couplings lay typically 10% from the measured ones, but small ones can be far off, and in four salts with nearly degenerate d orbitals Fe's Mössbauer splittings were mostly 1.6 to 3 times too large."}, "notes": ["The gradients are for atoms at rest. Vzz is the tensor's principal value of largest size. A coupling is the size of eQVzz/h, for the isotope's tabulated quadrupole moment Q (Stone, IAEA, INDC(NDS)-0833, 2021, and for Bi arXiv:2503.19488). A site's number counts its element's sites in the structure's order. The gradients are calculated with harder PAW data than usual, which can change the gradients at elements other than Bi by about a tenth.", "Spin–orbit coupling is left out, which can move the gradients at and beside Bi. In our tests it moved some heavy elements' by next to nothing, and Bi's in Bi₂Se₃ by over half.", "The gradients are those of the magnetic state, whose order, uneven filling of the orbitals or slight distortion can give a site a gradient or an asymmetry that the structure's symmetry forbids. Where it makes a site's atoms differ, the largest is given. An NQR line leaves out the hyperfine field of that order, which would split it.", "The remaining notes are on the crystal's structure and ground state.", "A non-collinear magnetic order, of which none was calculated, may be lower.", "Without a U, r²SCAN can turn an insulating oxide or halide with moments into a metal.", "The magnetic orders were compared without spin–orbit coupling, which is strong on Ru, and can change which is lowest.", "r²SCAN can give a metal moments that are too large, or that the real one lacks, and can choose the wrong order."], "caution": "Some of these results are doubtful; see the notes after them.", "structure": {"cell": {"a": 6.08, "c": 14.704}, "sites": [["Ba", "2a", 0, 0, 0.25], ["Ba", "4d", "1/3", "2/3", 0.0805], ["Bi", "4d", "1/3", "2/3", 0.3362], ["Ru", "2b", 0, 0, 0], ["O", "6f", 0.4565, 0, 0.25], ["O", "12g", 0.1011, 0.303, 0.9237]], "relaxed_in": "r²SCAN", "starting_structure": "a calculated one from the Open Quantum Materials Database"}, "values": {"sites": {"Ba1": {"Vzz_1e21_V_per_m2": 0.86, "asymmetry": 0.0, "isotope": "137Ba", "quadrupole_coupling_size_MHz": 4.9, "highest_NQR_line_MHz": 2.45}, "Ba2": {"Vzz_1e21_V_per_m2": 5.39, "asymmetry": 0.02, "isotope": "137Ba", "quadrupole_coupling_size_MHz": 30.8, "highest_NQR_line_MHz": 15.4}, "Bi": {"Vzz_1e21_V_per_m2": -2.9, "asymmetry": 0.05, "Vzz_axis": "along c", "isotope": "209Bi", "quadrupole_coupling_size_MHz": 29.6, "highest_NQR_line_MHz": 4.94}, "Ru": {"Vzz_1e21_V_per_m2": 1.07, "asymmetry": 0.02, "isotope": "101Ru", "quadrupole_coupling_size_MHz": 11.9, "highest_NQR_line_MHz": 3.56}, "O1": {"Vzz_1e21_V_per_m2": 9.99, "asymmetry": 0.05, "isotope": "17O", "quadrupole_coupling_size_MHz": 6.18, "highest_NQR_line_MHz": 1.85}, "O2": {"Vzz_1e21_V_per_m2": 9.14, "asymmetry": 0.04, "isotope": "17O", "quadrupole_coupling_size_MHz": 5.66, "highest_NQR_line_MHz": 1.7}}}, "ground_state": {"method": "r²SCAN", "program": "dft", "energy_above_hull_meV_per_atom": 20, "magnetic_order": "antiferromagnetic"}, "notes_on_the_results": {"notes": ["At Bi, a coarser mesh of k-points changes the gradient by 6%.", "By Löwdin's projections, Bi's p orbital along the axis of Vzz holds 0.56 electrons, and the two across it 0.54 each on average. These counts move charge from anions to cations, so they compare only between sites with like neighbours, and to about 0.03 electron. In our tests an imbalance of under 0.2 electron followed the gradient poorly.", "At Ba1, Ba2, Ru, O1 and O2, a coarser mesh of k-points may change the gradient by up to a quarter, or by 0.04 × 10²¹ V/m² where it is small.", "The remaining notes are on the crystal's structure and ground state.", "Another structure of this formula, one from the Materials Project in space group P-1, lies 18 meV per atom below the crystal."]}, "run_times": {"this_property": ["r²SCAN single point with electric field gradients (60 atoms, 120 k-points, spin-polarised, 800 eV cutoff): 5.0 min on 32 vCPUs (AMD EPYC).", "r²SCAN single point with electric field gradients (60 atoms, 60 k-points, spin-polarised, 800 eV cutoff): 9.9 min on 16 vCPUs (AMD EPYC).", "r²SCAN single point (60 atoms, 128 k-points, spin-polarised): 14 min on 16 vCPUs (AMD EPYC).", "Together these used 8.9 vCPU-hours."]}}